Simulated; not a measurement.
{"material": "amorphous SiO₂/largely crystalline HfO₂ with an oxide layer of 75% Al and 25% Y", "family": "dipole layers between amorphous silica and largely crystalline hafnia", "design": {"dopant": "Al", "codopant": "Y", "share": 25}, "added_cations_1e14_per_cm2": {"Al": 5.44, "Y": 1.81}, "method": "Learned potentials made this structure. NEP89 quenched the two films, and PET-MAD relaxed them, and then, with every mass set to 25 u, melted the middle of the stack at 5000 K, held it at 3200 K for 4.5 ps, cooled it to 1400 K in 9 ps and then to 100 K, and relaxed it. r²SCAN at 500 eV (PAW, Γ point, dipole correction) then relaxed it for up to 12 steps, towards 0.12 eV/Å. Atoms tagged 0 stayed where the potentials put them, and those tagged 2 moved as one body. The undoped stacks' and crystalline oxides' values were calculated beforehand in the DFT code, with the same PAW files. A threshold shift is the vacuum step of a blank, which is the same stack with a layer of HfO₂, less this stack's.", "check_against_measurements": "This method missed its check: for six elements, differences between mean shifts were 0.32 V off, where 0.25 was allowed and predicting no change gives 0.44. That supports a large change's direction, and not its size. The other quantities are unchecked. Measured with Al alone, in other stacks: +40 mV for each 10¹⁴/cm² (Suarez-Segovia et al., IEEE Electron Device Letters), and +0.12 V for 0.56 nm of its oxide (Zheng et al., IEEE Transactions on Electron Devices, 2022). Measured with Y alone, in other stacks: −0.14 V for 0.1 nm of its oxide, and −0.22 V for 0.7 nm (Zheng et al., IEEE Transactions on Electron Devices, 2022).", "limits": "There is no silicon channel, gate metal or fixed charge, and the layer was put at the interface by hand. The potentials have no explicit long-range electrostatics. PET-MAD's energies favour large dipoles more than r²SCAN's do, so it probably exaggerates differences between layers. The slab's free faces can set its gap. The melt's height is fixed by an assumed volume for each oxide, which the added thickness mostly repeats.", "note": "This is one small glass. Its step scatters from glass to glass by 0.6 to 1.2 V, depending on the layer, so only the mean of many is a prediction. A state's shares are as the DFT code divides it among the atoms, and another division would give other shares.", "zero_of_the_shifts": "The blank only adds HfO₂ to HfO₂, which should shift nothing, yet its vacuum step lies 0.26 ± 0.05 V from that of the stack with no layer, for an unknown cause. So the zero of these shifts is unsure by about that much, and those from the blank were mostly more negative than the measured ones. This layer's mean shift is negative from the blank and positive from the stack with no layer, so the calculation doesn't show which way it moves a threshold.", "threshold_shift_of_all_cells_V": {"mean": -0.074, "standard_error": 0.081, "cells": 128, "mean_from_the_stack_with_no_layer": 0.19}, "r2SCAN": {"vacuum_step_hafnia_less_silica_eV": -2.225, "slab_gap_eV": 3.268, "highest_filled_state_shares": {"O": 0.94, "Si": 0.01, "Hf": 0.0, "Al": 0.03, "Y": 0.0}, "lowest_empty_state_shares": {"O": 0.4, "Si": 0.0, "Hf": 0.6, "Al": 0.0, "Y": 0.0}, "threshold_shift_V": 1.678, "largest_force_left_eV_per_angstrom": 0.065, "dopants": {"Al": {"effective_coordination_number": 4.07, "oxygen_bond_angstrom": 1.79, "share_of_its_oxygens_on_Si": 0.33, "share_of_its_oxygens_on_Hf": 0.62}, "Y": {"effective_coordination_number": 4.61, "oxygen_bond_angstrom": 2.228, "share_of_its_oxygens_on_Si": 0.44, "share_of_its_oxygens_on_Hf": 0.67}}, "Si_O_Si_bridges": 42, "oxygens_on_one_Si": 12, "O_O_bonds": 0}, "structure_from_the_learned_potentials": {"cell_angstrom": [10.5, 10.5, 29.0], "elements": "O O Si Si O O O O O Si O O O Si Si Si O O Si O Si O O Si O Si O Si O O O O O O O Si Si O Si O Si Si Si O O O Si Si O Si O O O O Si O O Si O O O O O O Si O O O O O Si O Hf O O O O Hf Hf Hf O O O O O Hf O Hf O Hf O O O O Hf Hf O O Hf O O O Hf Hf Hf O O O O Hf O O Hf O O Hf Hf O O O O O O O O Hf O Hf O O O O Hf O O O Hf Hf O Hf O O Hf O O O Al O Al O O Y Y Al Al O O O O O Al O O Al", "tags": "01011100010100111110101100111011011000000010000101000001101110110101001122121222111121212111222212121112122211222112112212211112111212212221121211111111111111111111", "positions_angstrom": [[4.548, 9.423, 6.443], [9.181, 3.693, 9.697], [1.286, 8.733, 9.052], [1.458, 0.888, 10.047], [3.648, 1.159, 13.684], [3.054, 0.846, 10.36], [8.358, 1.677, 8.613], [8.595, 7.397, 7.906], [8.01, 4.345, 7.718], [5.3, 6.135, 10.188], [7.079, 8.586, 5.953], [0.731, 1.328, 11.462], [4.397, 6.359, 8.83], [4.321, 5.8, 7.333], [5.76, 8.386, 12.101], [3.579, 10.096, 13.332], [8.976, 8.58, 10.38], [7.982, 4.268, 11.923], [0.865, 6.137, 16.043], [0.946, 1.65, 8.595], [9.358, 7.375, 9.366], [2.76, 8.645, 8.364], [5.84, 1.286, 9.83], [4.223, 4.101, 12.158], [8.089, 6.135, 5.727], [7.242, 4.876, 6.374], [4.604, 9.57, 12.21], [4.29, 1.808, 9.94], [5.438, 7.312, 13.196], [6.336, 0.711, 5.471], [5.734, 7.635, 10.639], [4.354, 5.492, 11.335], [6.229, 2.314, 7.51], [10.066, 6.803, 15.403], [1.555, 4.905, 15.264], [0.662, 1.818, 6.984], [0.393, 9.435, 6.377], [3.767, 2.085, 8.445], [6.037, 2.273, 5.913], [2.039, 2.406, 6.408], [8.977, 3.139, 8.182], [6.831, 1.205, 8.511], [0.573, 0.233, 12.679], [0.237, 0.528, 6.078], [6.647, 10.227, 7.89], [4.456, 2.57, 5.772], [3.451, 2.866, 7.027], [8.757, 8.603, 12.016], [1.895, 8.942, 5.935], [3.1, 4.512, 14.766], [9.952, 2.892, 6.899], [6.951, 3.549, 5.401], [3.434, 4.455, 7.31], [9.718, 8.455, 5.784], [8.378, 7.651, 6.319], [4.163, 3.016, 10.966], [2.942, 4.147, 13.178], [3.227, 8.516, 6.79], [9.055, 7.267, 12.866], [0.714, 5.665, 17.64], [1.936, 9.775, 13.006], [3.613, 6.975, 6.463], [5.444, 3.751, 13.138], [6.578, 5.129, 9.912], [6.135, 9.835, 6.393], [8.947, 6.104, 10.214], [0.512, 7.299, 9.228], [4.226, 5.584, 15.05], [0.296, 9.447, 7.99], [5.799, 5.492, 6.767], [8.125, 4.756, 10.415], [1.201, 9.776, 10.239], [1.506, 0.256, 22.069], [5.341, 9.011, 21.59], [8.495, 5.748, 18.158], [0.138, 0.26, 23.542], [3.686, 9.275, 14.776], [9.344, 2.006, 23.169], [1.506, 7.257, 22.068], [9.344, 9.005, 23.172], [3.258, 5.503, 18.065], [3.635, 9.067, 17.681], [3.948, 7.36, 19.62], [6.039, 9.578, 17.768], [5.386, 7.26, 23.548], [7.301, 3.896, 13.716], [8.198, 0.256, 23.598], [4.895, 5.494, 19.483], [2.618, 2.006, 21.785], [10.184, 5.477, 19.409], [3.739, 1.946, 17.981], [6.436, 3.794, 19.935], [0.139, 7.259, 23.542], [8.198, 3.757, 23.596], [4.091, 9.005, 23.173], [6.755, 7.257, 22.074], [5.898, 5.285, 17.849], [0.091, 5.512, 21.585], [2.464, 0.298, 18.248], [7.866, 2.007, 21.786], [3.937, 0.212, 19.725], [1.23, 0.268, 19.937], [7.35, 4.01, 17.994], [1.506, 3.757, 22.068], [5.077, 9.06, 19.461], [8.198, 7.256, 23.599], [5.387, 0.258, 23.547], [7.867, 5.508, 21.785], [9.194, 3.561, 19.084], [5.158, 1.972, 19.51], [7.869, 9.006, 21.786], [5.387, 3.758, 23.548], [4.09, 5.506, 23.174], [1.22, 7.268, 19.81], [1.206, 3.86, 19.825], [4.091, 2.005, 23.175], [7.672, 0.144, 18.192], [6.483, 7.328, 19.813], [0.092, 9.011, 21.586], [5.34, 5.511, 21.591], [1.042, 9.165, 17.877], [0.138, 3.758, 23.541], [2.946, 3.757, 23.596], [8.61, 8.787, 18.195], [0.372, 0.877, 14.16], [10.438, 2.065, 19.531], [3.9, 3.683, 19.692], [6.756, 0.256, 22.075], [6.506, 0.212, 19.994], [6.606, 1.979, 18.096], [8.384, 0.885, 16.464], [2.946, 0.256, 23.597], [2.456, 7.363, 18.2], [0.091, 2.011, 21.583], [2.62, 9.007, 21.782], [1.106, 2.068, 17.916], [9.342, 5.506, 23.17], [6.755, 3.757, 22.074], [5.34, 2.012, 21.59], [2.587, 3.605, 18.135], [9.267, 0.418, 19.432], [2.945, 7.256, 23.595], [10.277, 9.019, 19.478], [2.618, 5.507, 21.784], [5.344, 0.745, 15.798], [7.736, 1.933, 14.133], [5.62, 6.636, 14.766], [9.816, 9.742, 12.52], [8.948, 6.145, 14.206], [1.965, 7.339, 16.159], [2.428, 0.533, 16.206], [9.662, 2.368, 15.107], [1.482, 9.35, 15.333], [4.956, 9.333, 16.231], [3.713, 1.508, 15.405], [7.217, 5.798, 14.544], [9.332, 4.351, 14.294], [5.768, 7.867, 15.942], [9.275, 7.231, 19.984], [3.297, 3.203, 15.778], [7.927, 7.275, 18.806], [7.223, 9.103, 12.245], [7.294, 3.376, 16.069], [6.912, 1.637, 15.721]]}, "structure_after_r2SCAN": {"cell_angstrom": [10.5, 10.5, 29.0], "elements": "O O Si Si O O O O O Si O O O Si Si Si O O Si O Si O O Si O Si O Si O O O O O O O Si Si O Si O Si Si Si O O O Si Si O Si O O O O Si O O Si O O O O O O Si O O O O O Si O Hf O O O O Hf Hf Hf O O O O O Hf O Hf O Hf O O O O Hf Hf O O Hf O O O Hf Hf Hf O O O O Hf O O Hf O O Hf Hf O O O O O O O O Hf O Hf O O O O Hf O O O Hf Hf O Hf O O Hf O O O Al O Al O O Y Y Al Al O O O O O Al O O Al", "tags": "01011100010100111110101100111011011000000010000101000001101110110101001122121222111121212111222212121112122211222112112212211112111212212221121211111111111111111111", "positions_angstrom": [[4.548, 9.423, 6.443], [9.194, 3.736, 9.68], [1.286, 8.733, 9.052], [1.494, 0.931, 10.016], [3.755, 1.456, 13.488], [3.073, 0.957, 10.414], [8.358, 1.677, 8.613], [8.595, 7.397, 7.906], [8.01, 4.345, 7.718], [5.373, 6.255, 10.138], [7.079, 8.586, 5.953], [0.741, 1.454, 11.38], [4.397, 6.359, 8.83], [4.321, 5.8, 7.333], [5.828, 8.61, 11.944], [3.7, 10.38, 13.169], [9.025, 8.699, 10.276], [7.981, 4.388, 11.877], [1.037, 6.528, 15.927], [0.946, 1.65, 8.595], [9.372, 7.424, 9.343], [2.76, 8.645, 8.364], [5.852, 1.326, 9.835], [4.314, 4.235, 12.116], [8.089, 6.135, 5.727], [7.242, 4.876, 6.374], [4.693, 9.817, 12.039], [4.317, 1.887, 9.944], [5.499, 7.6, 13.091], [6.336, 0.711, 5.471], [5.791, 7.785, 10.522], [4.5, 5.644, 11.353], [6.229, 2.314, 7.51], [10.215, 7.116, 15.281], [1.743, 5.251, 15.239], [0.662, 1.818, 6.984], [0.393, 9.435, 6.377], [3.767, 2.085, 8.445], [6.037, 2.273, 5.913], [2.039, 2.406, 6.408], [8.977, 3.139, 8.182], [6.831, 1.205, 8.511], [0.636, 0.376, 12.598], [0.237, 0.528, 6.078], [6.647, 10.227, 7.89], [4.456, 2.57, 5.772], [3.451, 2.866, 7.027], [8.818, 8.786, 11.9], [1.895, 8.942, 5.935], [3.263, 4.858, 14.666], [9.952, 2.892, 6.899], [6.951, 3.549, 5.401], [3.434, 4.455, 7.31], [9.718, 8.455, 5.784], [8.378, 7.651, 6.319], [4.236, 3.159, 10.913], [3.019, 4.407, 13.115], [3.227, 8.516, 6.79], [9.122, 7.46, 12.74], [0.901, 6.122, 17.539], [2.055, 10.008, 12.914], [3.613, 6.975, 6.463], [5.482, 3.868, 13.163], [6.626, 5.24, 9.839], [6.135, 9.835, 6.393], [8.976, 6.181, 10.229], [0.512, 7.299, 9.228], [4.368, 5.946, 14.941], [0.296, 9.447, 7.99], [5.799, 5.492, 6.767], [8.152, 4.833, 10.361], [1.258, 9.816, 10.218], [1.708, 0.76, 21.915], [5.543, 9.515, 21.435], [8.684, 6.216, 18.021], [0.34, 0.764, 23.387], [3.862, 9.657, 14.656], [9.545, 2.51, 23.015], [1.707, 7.76, 21.913], [9.545, 9.509, 23.017], [3.45, 5.975, 17.925], [3.835, 9.527, 17.531], [4.145, 7.84, 19.478], [6.258, 10.029, 17.622], [5.588, 7.763, 23.394], [7.339, 4.22, 13.694], [8.4, 0.76, 23.443], [5.079, 5.967, 19.328], [2.82, 2.51, 21.631], [10.354, 5.937, 19.27], [3.917, 2.418, 17.873], [6.629, 4.283, 19.774], [0.34, 7.763, 23.388], [8.4, 4.261, 23.442], [4.292, 9.509, 23.018], [6.956, 7.761, 21.92], [6.1, 5.793, 17.71], [0.293, 6.016, 21.43], [2.671, 0.776, 18.098], [8.068, 2.511, 21.631], [4.136, 0.673, 19.58], [1.436, 0.764, 19.785], [7.522, 4.485, 17.84], [1.708, 4.261, 21.914], [5.282, 9.528, 19.305], [8.399, 7.76, 23.444], [5.588, 0.762, 23.392], [8.069, 6.012, 21.63], [9.372, 4.024, 18.931], [5.331, 2.448, 19.364], [8.07, 9.51, 21.631], [5.588, 4.262, 23.394], [4.292, 6.01, 23.02], [1.431, 7.778, 19.674], [1.393, 4.329, 19.689], [4.293, 2.509, 23.02], [7.877, 0.609, 18.093], [6.704, 7.834, 19.673], [0.293, 9.515, 21.431], [5.542, 6.015, 21.436], [1.241, 9.636, 17.72], [0.34, 4.262, 23.386], [3.147, 4.261, 23.442], [8.825, 9.267, 18.052], [0.457, 1.026, 14.084], [10.637, 2.548, 19.371], [4.087, 4.167, 19.545], [6.957, 0.76, 21.92], [6.702, 0.697, 19.854], [6.772, 2.433, 17.956], [8.584, 1.4, 16.409], [3.148, 0.76, 23.442], [2.658, 7.828, 18.059], [0.293, 2.515, 21.429], [2.821, 9.511, 21.627], [1.297, 2.548, 17.755], [9.544, 6.01, 23.016], [6.956, 4.261, 21.92], [5.541, 2.516, 21.436], [2.772, 4.075, 17.974], [9.472, 0.892, 19.314], [3.147, 7.76, 23.441], [10.486, 9.492, 19.324], [2.82, 6.011, 21.629], [5.5, 1.134, 15.66], [7.86, 2.278, 14.091], [5.752, 7.011, 14.677], [9.883, 9.902, 12.432], [9.07, 6.428, 14.125], [2.123, 7.739, 16.026], [2.619, 0.98, 16.067], [9.823, 2.663, 14.905], [1.669, 9.766, 15.252], [5.149, 9.75, 16.083], [3.895, 1.876, 15.186], [7.328, 6.148, 14.463], [9.433, 4.657, 14.214], [5.931, 8.266, 15.823], [9.476, 7.711, 19.83], [3.51, 3.556, 15.654], [8.132, 7.754, 18.646], [7.293, 9.316, 12.094], [7.284, 3.822, 15.948], [7.046, 2.063, 15.687]]}, "run_times": ["melt and quench of 2 cells with the learned potential PET-MAD, 64 runs (164 atoms): 2,008 to 5,995 s each on 4 vCPUs (AMD EPYC, Intel Xeon).", "r²SCAN relaxation, 128 runs (164 atoms): 88 to 833 s each on 16 vCPUs (AMD EPYC, Intel Xeon).", "HSE06 single point, 4 runs (164 atoms): 411 to 614 s each on 16 vCPUs (AMD EPYC)."]}